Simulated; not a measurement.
{"series": "Ions by the loss of H from MHI, in the gas", "what_changes": "the central atom, M", "about": "These values are gathered from the members' own records, and the series may have further members that aren't given here. A pair of members is compared in the methods that have both. The methods disagree on it if two put it in opposite orders, each by more than any stated margin, and it's otherwise too close to tell if one is within that margin. Signs are counted likewise. A percentage is null where the mean size is within the margin. Agreement between methods doesn't show that they're right.", "quantities": [{"quantity": "the threshold at 0 K of dissociative attachment, with the electron on what is lost, in eV", "methods_and_checks": ["A threshold is the least energy that an electron has to bring for the parts at rest, with no barrier or resonance calculated, and a negative one means that the step gives out energy. Single points in PySCF, in a triple-zeta basis with diffuse functions (quadruple zeta for CCSD(T)), on ωB97X-D3(BJ) structures, with a shared spin–orbit shift and, unless the value is vertical, zero-point energy. A member may never have been made. Each ion has the lowest form that any start reached. Other isomers weren't searched for, and may lie lower. Thresholds of attachment aren't checked against measurements."], "members": [{"member": "e⁻ + NiHI → NiI + H⁻", "note": "In r²SCAN-D4, NiHI slid away from the electronic state that it started in.", "ωB97M-V": 1.36, "PBE0-D3(BJ)": 1.58, "r²SCAN-D4": 1.9, "B2GP-PLYP-D3(BJ)": 1.1, "CCSD(T)": 1.43}, {"member": "e⁻ + ZnHI → ZnI + H⁻", "ωB97M-V": 2.52, "PBE0-D3(BJ)": 2.51, "r²SCAN-D4": 2.51, "B2GP-PLYP-D3(BJ)": 2.62, "CCSD(T)": 2.55}, {"member": "e⁻ + BHI → BI + H⁻", "ωB97M-V": 2.09, "PBE0-D3(BJ)": 2.48, "r²SCAN-D4": 2.5, "B2GP-PLYP-D3(BJ)": 2.47, "CCSD(T)": 2.08}, {"member": "e⁻ + AlHI → AlI + H⁻", "ωB97M-V": 0.65, "PBE0-D3(BJ)": 1.02, "r²SCAN-D4": 1.12, "B2GP-PLYP-D3(BJ)": 1.01, "CCSD(T)": 0.83}, {"member": "e⁻ + GaHI → GaI + H⁻", "ωB97M-V": 0.26, "PBE0-D3(BJ)": 0.47, "r²SCAN-D4": 0.54, "B2GP-PLYP-D3(BJ)": 0.47, "CCSD(T)": 0.31}, {"member": "e⁻ + InHI → InI + H⁻", "ωB97M-V": 0.15, "PBE0-D3(BJ)": 0.28, "r²SCAN-D4": 0.32, "B2GP-PLYP-D3(BJ)": 0.2, "CCSD(T)": 0.1}, {"member": "e⁻ + CHI → CI + H⁻", "note": "The methods disagree on the spin of CHI: the triplet is lower in PBE0-D3(BJ) and r²SCAN-D4, by up to 0.25 eV. The relaxed CHI is taken as the singlet in every method. In the reference determinant of CCSD(T), CHI is a mixture of spins (⟨S²⟩ is 0.48, against 0.00 for a pure singlet), which makes CCSD(T) less sure.", "ωB97M-V": 2.75, "PBE0-D3(BJ)": 2.76, "r²SCAN-D4": 2.61, "B2GP-PLYP-D3(BJ)": 2.87, "CCSD(T)": 2.69}, {"member": "e⁻ + SiHI → SiI + H⁻", "ωB97M-V": 2.33, "PBE0-D3(BJ)": 2.31, "r²SCAN-D4": 2.23, "B2GP-PLYP-D3(BJ)": 2.44, "CCSD(T)": 2.32}, {"member": "e⁻ + GeHI → GeI + H⁻", "ωB97M-V": 1.97, "PBE0-D3(BJ)": 2.05, "r²SCAN-D4": 1.99, "B2GP-PLYP-D3(BJ)": 2.15, "CCSD(T)": 2.03}, {"member": "e⁻ + SnHI → SnI + H⁻", "ωB97M-V": 1.7, "PBE0-D3(BJ)": 1.79, "r²SCAN-D4": 1.73, "B2GP-PLYP-D3(BJ)": 1.87, "CCSD(T)": 1.75}, {"member": "e⁻ + AsHI → AsI + H⁻", "ωB97M-V": 1.99, "PBE0-D3(BJ)": 2.1, "r²SCAN-D4": 2.04, "B2GP-PLYP-D3(BJ)": 2.15, "CCSD(T)": 2.0}, {"member": "e⁻ + HOI → IO + H⁻", "ωB97M-V": 3.4, "PBE0-D3(BJ)": 3.38, "r²SCAN-D4": 3.2, "B2GP-PLYP-D3(BJ)": 3.64, "CCSD(T)": 3.41}, {"member": "e⁻ + SeHI → SeI + H⁻", "ωB97M-V": 2.16, "PBE0-D3(BJ)": 2.26, "r²SCAN-D4": 2.17, "B2GP-PLYP-D3(BJ)": 2.33, "CCSD(T)": 2.22}, {"member": "e⁻ + TeHI → TeI + H⁻", "ωB97M-V": 1.74, "PBE0-D3(BJ)": 1.85, "r²SCAN-D4": 1.76, "B2GP-PLYP-D3(BJ)": 1.91, "CCSD(T)": 1.79}], "agreement": {"margin": 0.05, "all methods": {"on_each_member's_sign": {"agree": 14, "disagree": 0}, "on_each_pair's_order": {"agree": 82, "disagree": 4, "too_close_to_tell": 5}}, "PBE0-D3(BJ) against ωB97M-V": {"on_each_member's_sign": {"agree": 14, "disagree": 0}, "on_each_pair's_order": {"agree": 85, "disagree": 2, "too_close_to_tell": 4}, "mean_difference": 0.126, "mean_absolute_difference_as_percent_of_the_mean_size": 7.5, "mean_absolute_difference_in_changes_between_members_as_percent_of_their_mean_size": 13.9}, "r²SCAN-D4 against ωB97M-V": {"on_each_member's_sign": {"agree": 14, "disagree": 0}, "on_each_pair's_order": {"agree": 84, "disagree": 4, "too_close_to_tell": 3}, "mean_difference": 0.111, "mean_absolute_difference_as_percent_of_the_mean_size": 9.8, "mean_absolute_difference_in_changes_between_members_as_percent_of_their_mean_size": 24.7}, "B2GP-PLYP-D3(BJ) against ωB97M-V": {"on_each_member's_sign": {"agree": 14, "disagree": 0}, "on_each_pair's_order": {"agree": 87, "disagree": 1, "too_close_to_tell": 3}, "mean_difference": 0.154, "mean_absolute_difference_as_percent_of_the_mean_size": 10.7, "mean_absolute_difference_in_changes_between_members_as_percent_of_their_mean_size": 14.5}, "CCSD(T) against ωB97M-V": {"on_each_member's_sign": {"agree": 14, "disagree": 0}, "on_each_pair's_order": {"agree": 88, "disagree": 0, "too_close_to_tell": 3}, "mean_difference": 0.0314, "mean_absolute_difference_as_percent_of_the_mean_size": 2.8, "mean_absolute_difference_in_changes_between_members_as_percent_of_their_mean_size": 6.1}}}, {"quantity": "the threshold at 0 K of dissociative ionisation, in eV", "methods_and_checks": ["A threshold is the least energy that an electron has to bring for the parts at rest, with no barrier or resonance calculated, and a negative one means that the step gives out energy. Single points in PySCF, in a triple-zeta basis with diffuse functions (quadruple zeta for CCSD(T)), on ωB97X-D3(BJ) structures, with a shared spin–orbit shift and, unless the value is vertical, zero-point energy. A member may never have been made. Each ion has the lowest form that any start reached. Other isomers weren't searched for, and may lie lower. The check that follows covers only the members that are marked as within it. On 16 measured thresholds of dissociative ionisation (of halomethanes, three hydrides and three carbonyls), ωB97M-V is off by a mean of 0.25 eV (2.1%), which passes the limit of 3% that was set beforehand, as do its trends."], "members": [{"member": "e⁻ + NiHI → NiI⁺ + H + 2 e⁻", "note": "The methods disagree on the spin of NiI⁺: the singlet is lower in B2GP-PLYP-D3(BJ), by up to 0.43 eV. The relaxed NiI⁺ is taken as the triplet in every method. In r²SCAN-D4, NiHI slid away from the electronic state that it started in. Its own record has more doubts.", "ωB97M-V": 10.71, "PBE0-D3(BJ)": 10.6, "r²SCAN-D4": 10.69, "B2GP-PLYP-D3(BJ)": 10.88, "CCSD(T)": 10.81}, {"member": "e⁻ + ZnHI → ZnI⁺ + H + 2 e⁻", "ωB97M-V": 11.56, "PBE0-D3(BJ)": 11.44, "r²SCAN-D4": 11.69, "B2GP-PLYP-D3(BJ)": 11.4, "CCSD(T)": 11.52}, {"member": "e⁻ + BHI → BI⁺ + H + 2 e⁻", "ωB97M-V": 12.13, "PBE0-D3(BJ)": 12.12, "r²SCAN-D4": 12.09, "B2GP-PLYP-D3(BJ)": 12.02, "CCSD(T)": 12.06}, {"member": "e⁻ + AlHI → AlI⁺ + H + 2 e⁻", "ωB97M-V": 10.19, "PBE0-D3(BJ)": 10.23, "r²SCAN-D4": 10.3, "B2GP-PLYP-D3(BJ)": 10.14, "CCSD(T)": 10.28}, {"member": "e⁻ + GaHI → GaI⁺ + H + 2 e⁻", "ωB97M-V": 10.1, "PBE0-D3(BJ)": 10.08, "r²SCAN-D4": 10.26, "B2GP-PLYP-D3(BJ)": 10.0, "CCSD(T)": 10.13}, {"member": "e⁻ + InHI → InI⁺ + H + 2 e⁻", "ωB97M-V": 9.66, "PBE0-D3(BJ)": 9.57, "r²SCAN-D4": 9.72, "B2GP-PLYP-D3(BJ)": 9.46, "CCSD(T)": 9.6}, {"member": "e⁻ + CHI → CI⁺ + H + 2 e⁻", "note": "It's within the check. The methods disagree on the spin of CHI: the triplet is lower in PBE0-D3(BJ) and r²SCAN-D4, by up to 0.25 eV. The relaxed CHI is taken as the singlet in every method. In the reference determinant of CCSD(T), CHI is a mixture of spins (⟨S²⟩ is 0.48, against 0.00 for a pure singlet), which makes CCSD(T) less sure.", "ωB97M-V": 12.07, "PBE0-D3(BJ)": 12.07, "r²SCAN-D4": 12.01, "B2GP-PLYP-D3(BJ)": 11.84, "CCSD(T)": 11.79}, {"member": "e⁻ + SiHI → SiI⁺ + H + 2 e⁻", "ωB97M-V": 10.18, "PBE0-D3(BJ)": 10.22, "r²SCAN-D4": 10.26, "B2GP-PLYP-D3(BJ)": 10.1, "CCSD(T)": 10.22}, {"member": "e⁻ + GeHI → GeI⁺ + H + 2 e⁻", "ωB97M-V": 9.93, "PBE0-D3(BJ)": 9.89, "r²SCAN-D4": 9.96, "B2GP-PLYP-D3(BJ)": 9.8, "CCSD(T)": 9.93}, {"member": "e⁻ + SnHI → SnI⁺ + H + 2 e⁻", "ωB97M-V": 9.5, "PBE0-D3(BJ)": 9.4, "r²SCAN-D4": 9.47, "B2GP-PLYP-D3(BJ)": 9.31, "CCSD(T)": 9.45}, {"member": "e⁻ + AsHI → AsI⁺ + H + 2 e⁻", "ωB97M-V": 11.18, "PBE0-D3(BJ)": 11.14, "r²SCAN-D4": 11.21, "B2GP-PLYP-D3(BJ)": 11.01, "CCSD(T)": 11.1}, {"member": "e⁻ + HOI → IO⁺ + H + 2 e⁻", "ωB97M-V": 13.95, "PBE0-D3(BJ)": 13.71, "r²SCAN-D4": 13.51, "B2GP-PLYP-D3(BJ)": 13.68, "CCSD(T)": 13.81}, {"member": "e⁻ + SeHI → SeI⁺ + H + 2 e⁻", "ωB97M-V": 11.77, "PBE0-D3(BJ)": 11.57, "r²SCAN-D4": 11.53, "B2GP-PLYP-D3(BJ)": 11.55, "CCSD(T)": 11.71}, {"member": "e⁻ + TeHI → TeI⁺ + H + 2 e⁻", "ωB97M-V": 10.98, "PBE0-D3(BJ)": 10.81, "r²SCAN-D4": 10.75, "B2GP-PLYP-D3(BJ)": 10.76, "CCSD(T)": 10.9}], "agreement": {"margin": 0.05, "all methods": {"on_each_member's_sign": {"agree": 14, "disagree": 0}, "on_each_pair's_order": {"agree": 85, "disagree": 2, "too_close_to_tell": 4}}, "PBE0-D3(BJ) against ωB97M-V": {"on_each_member's_sign": {"agree": 14, "disagree": 0}, "on_each_pair's_order": {"agree": 89, "disagree": 0, "too_close_to_tell": 2}, "mean_difference": -0.0757, "mean_absolute_difference_as_percent_of_the_mean_size": 0.8, "mean_absolute_difference_in_changes_between_members_as_percent_of_their_mean_size": 7.3}, "r²SCAN-D4 against ωB97M-V": {"on_each_member's_sign": {"agree": 14, "disagree": 0}, "on_each_pair's_order": {"agree": 87, "disagree": 1, "too_close_to_tell": 3}, "mean_difference": -0.0329, "mean_absolute_difference_as_percent_of_the_mean_size": 1.1, "mean_absolute_difference_in_changes_between_members_as_percent_of_their_mean_size": 13.2}, "B2GP-PLYP-D3(BJ) against ωB97M-V": {"on_each_member's_sign": {"agree": 14, "disagree": 0}, "on_each_pair's_order": {"agree": 89, "disagree": 1, "too_close_to_tell": 1}, "mean_difference": -0.14, "mean_absolute_difference_as_percent_of_the_mean_size": 1.5, "mean_absolute_difference_in_changes_between_members_as_percent_of_their_mean_size": 8.3}, "CCSD(T) against ωB97M-V": {"on_each_member's_sign": {"agree": 14, "disagree": 0}, "on_each_pair's_order": {"agree": 90, "disagree": 0, "too_close_to_tell": 1}, "mean_difference": -0.0429, "mean_absolute_difference_as_percent_of_the_mean_size": 0.7, "mean_absolute_difference_in_changes_between_members_as_percent_of_their_mean_size": 7.7}}}, {"quantity": "the threshold at 0 K of dissociative attachment, with the electron on what remains, in eV", "methods_and_checks": ["A threshold is the least energy that an electron has to bring for the parts at rest, with no barrier or resonance calculated, and a negative one means that the step gives out energy. Single points in PySCF, in a triple-zeta basis with diffuse functions (quadruple zeta for CCSD(T)), on ωB97X-D3(BJ) structures, with a shared spin–orbit shift and, unless the value is vertical, zero-point energy. A member may never have been made. Each ion has the lowest form that any start reached. Other isomers weren't searched for, and may lie lower. Thresholds of attachment aren't checked against measurements."], "members": [{"member": "e⁻ + NiHI → NiI⁻ + H", "note": "The methods disagree on the spin of NiI⁻: the singlet is lower in B2GP-PLYP-D3(BJ), by up to 0.68 eV. The relaxed NiI⁻ is taken as the triplet in every method. In r²SCAN-D4, NiHI slid away from the electronic state that it started in. Its own record has more doubts.", "ωB97M-V": 0.76, "PBE0-D3(BJ)": 0.73, "r²SCAN-D4": 0.93, "CCSD(T)": 0.79}, {"member": "e⁻ + ZnHI → ZnI⁻ + H", "ωB97M-V": 0.95, "PBE0-D3(BJ)": 0.86, "r²SCAN-D4": 0.98, "B2GP-PLYP-D3(BJ)": 0.86, "CCSD(T)": 0.95}, {"member": "e⁻ + BHI → BI⁻ + H", "ωB97M-V": 2.3, "PBE0-D3(BJ)": 2.33, "r²SCAN-D4": 2.38, "B2GP-PLYP-D3(BJ)": 2.39, "CCSD(T)": 2.25}, {"member": "e⁻ + AlHI → AlI⁻ + H", "ωB97M-V": 1.07, "PBE0-D3(BJ)": 1.01, "r²SCAN-D4": 1.16, "B2GP-PLYP-D3(BJ)": 1.1, "CCSD(T)": 1.06}, {"member": "e⁻ + GaHI → GaI⁻ + H", "ωB97M-V": 0.54, "PBE0-D3(BJ)": 0.5, "r²SCAN-D4": 0.6, "B2GP-PLYP-D3(BJ)": 0.53, "CCSD(T)": 0.53}, {"member": "e⁻ + InHI → InI⁻ + H", "ωB97M-V": 0.23, "PBE0-D3(BJ)": 0.14, "r²SCAN-D4": 0.23, "B2GP-PLYP-D3(BJ)": 0.09, "CCSD(T)": 0.15}, {"member": "e⁻ + CHI → CI⁻ + H", "note": "The methods disagree on the spin of CHI: the triplet is lower in PBE0-D3(BJ) and r²SCAN-D4, by up to 0.25 eV. The relaxed CHI is taken as the singlet in every method. In the reference determinant of CCSD(T), CHI is a mixture of spins (⟨S²⟩ is 0.48, against 0.00 for a pure singlet), which makes CCSD(T) less sure.", "ωB97M-V": 1.76, "PBE0-D3(BJ)": 1.54, "r²SCAN-D4": 1.42, "B2GP-PLYP-D3(BJ)": 1.66, "CCSD(T)": 1.72}, {"member": "e⁻ + SiHI → SiI⁻ + H", "ωB97M-V": 1.67, "PBE0-D3(BJ)": 1.32, "r²SCAN-D4": 1.28, "B2GP-PLYP-D3(BJ)": 1.51, "CCSD(T)": 1.52}, {"member": "e⁻ + GeHI → GeI⁻ + H", "ωB97M-V": 1.27, "r²SCAN-D4": 1.08, "B2GP-PLYP-D3(BJ)": 1.22, "CCSD(T)": 1.22}, {"member": "e⁻ + SnHI → SnI⁻ + H", "ωB97M-V": 0.99, "PBE0-D3(BJ)": 0.86, "r²SCAN-D4": 0.83, "B2GP-PLYP-D3(BJ)": 0.94, "CCSD(T)": 0.94}, {"member": "e⁻ + AsHI → AsI⁻ + H", "ωB97M-V": 1.22, "PBE0-D3(BJ)": 1.24, "r²SCAN-D4": 1.3, "B2GP-PLYP-D3(BJ)": 1.22, "CCSD(T)": 1.22}, {"member": "e⁻ + HOI → IO⁻ + H", "ωB97M-V": 1.84, "PBE0-D3(BJ)": 1.75, "r²SCAN-D4": 1.71, "B2GP-PLYP-D3(BJ)": 1.72, "CCSD(T)": 1.76}, {"member": "e⁻ + SeHI → SeI⁻ + H", "ωB97M-V": 0.49, "PBE0-D3(BJ)": 0.47, "r²SCAN-D4": 0.5, "B2GP-PLYP-D3(BJ)": 0.45, "CCSD(T)": 0.47}, {"member": "e⁻ + TeHI → TeI⁻ + H", "ωB97M-V": 0.14, "PBE0-D3(BJ)": 0.14, "r²SCAN-D4": 0.17, "B2GP-PLYP-D3(BJ)": 0.12, "CCSD(T)": 0.15}]}]}